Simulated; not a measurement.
{"formula": "LiF", "space_group": "Fm-3m", "property": "the thermal expansion, the Grüneisen parameter, and the volume and bulk modulus when warm", "method": {"name": "quasi-harmonic phonons, starting from the crystal as relaxed in r²SCAN", "program": "The DFT code; the learned potential PET-OMAD; the learned potential PET-MAD; the learned potential PET-OMat", "settings": {"functional": "PBEsol", "axes": false}, "run_in": "PBEsol", "by_quantity": ["bulk modulus: PBEsol, Reuss's bound at 300 K, on the crystal relaxed again in that", "Grüneisen parameter, linear thermal expansion: PBEsol, quasi-harmonic to first order, at 300 K, on the crystal relaxed again in that", "heat capacity: PBEsol, quasi-harmonic to first order, at constant pressure, with the electrons' part, if any, at 300 K, on the crystal relaxed again in that"], "in_general": "Phonons at a few wavevectors are calculated with the crystal pulled and pushed, after relaxing it in the chosen functional. Grüneisen's relation gives the expansion, at the volume of 0 K. Further anharmonicity and magnetic disorder are left out. For 50 simple crystals at 300 K, PBEsol and r²SCAN were typically 5–10% off measurement, and one time in ten a quarter off (Adachi, 2009; Corruccini and Gniewek, 1961; others). The DFT code gives the forces and stresses. Our own scripts take the compliance and the phonons by finite differences, and sum over the modes. Learned potentials, on structures that they relaxed, usually guide the choice of wavevectors and swelling.", "caveats": ["Learned potentials only chose its wavevectors and screened its stability.", "Here the full approximation takes each frequency as a straight line in the strain. In our test on seven cubic crystals, a fifth to a third of its rise over the first-order value came from that simplification.", "This first-order formula was chosen here over the full quasi-harmonic one because it matched measured expansions better, and this crystal may have been among those compared."]}, "caution": "Some of these results are doubtful; see the notes after them.", "values": {"mean_linear_thermal_expansion_at_300_K_by_PBEsol_in_10⁻⁶/K": 37.8, "mean_linear_thermal_expansion_from_300_to_1000_K_by_PBEsol_in_10⁻⁶/K": null, "mean_Grüneisen_parameter_at_300_K_by_PBEsol": 1.8, "thermal_pressure_coefficient_at_300_K_by_PBEsol_in_MPa/K": 7.45, "Reuss_bulk_modulus_at_300_K_by_PBEsol_in_GPa": "61.2 (and 71.9 at 0 K without vibrations)", "heat_capacity_at_constant_pressure_at_300_K_by_PBEsol_in_J/(K·mol_of_atoms)": 21.9, "volume_at_300_K_with_vibrations_by_PBEsol_in_Å³_per_atom": "8.42 (and 8.04 without them)", "mean_linear_thermal_expansion_at_300_K_in_the_full_quasi-harmonic_approximation_by_PBEsol_in_10⁻⁶/K": null, "share_of_the_positive_part_of_the_expansion_at_300_K_that_modes_with_a_negative_Grüneisen_parameter_cancel_by_PBEsol_in_%": 0}, "structure": {"cell": {"a": 3.99}, "sites": [["Li", "4a", 0, 0, 0], ["F", "4b", 0.5, 0.5, 0.5]], "relaxed_in": "r²SCAN", "starting_structure": "a measured one from the Crystallography Open Database"}, "notes_on_the_results": {"notes": ["Thermal expansion, quasi-harmonic to first order, in the DFT code with PBEsol, after relaxing the crystal again in that method, to 8.04 Å³ per atom. The phonons are frozen waves at 2 special wavevectors, in supercells of up to 8 atoms, with the crystal pulled and pushed by up to 0.8%. The wavevectors were chosen by the learned potentials PET-OMAD and PET-MAD, which give 55.0 and 36.7 × 10⁻⁶/K for the mean coefficient, on structures that the potentials relaxed and DFT didn't. In our tests such a set typically missed a denser one's mean coefficient by 1%, and one time in ten by 4%.", "At 300 K the mean linear coefficient is 37.8 × 10⁻⁶/K. The mean coefficient is 14.3 at 100 K, 31.5 at 200 K, 40.6 at 400 K and 41.9 at 500 K. By 700 K its mean length has changed by over 1.7%, beyond which this first-order theory isn't trusted. At face value, and if the crystal stays solid, it gives 43.2 at 700 K, 43.9 at 1000 K, 44.2 at 1300 K and an average of 42.4 from 300 to 1000 K, which isn't counted as a result. The modes and the stiffness are kept as at 0 K, so a real crystal's coefficient usually rises further when hot.", "At 300 K the coefficient is the mean Grüneisen parameter, 1.80, times the heat capacity, 4.15 J/(K cm³), over three times the bulk modulus, 65.6 GPa by Reuss's bound, all at the volume that zero-point motion gives at 0 K. The first two multiply to the thermal pressure coefficient, by which the pressure rises at fixed volume: 7.45 MPa/K. The full quasi-harmonic approximation, which lets the crystal soften as it swells, gives 46.6 × 10⁻⁶/K, which differs by over 15%, and so isn't counted as a result. In our test on alkali halides it was, in PBEsol, 30 to 60% above measurement, and in r²SCAN 10 to 25%, while the first-order value was within 10% in both. Here the full approximation takes each frequency as a straight line in the strain. In our test on seven cubic crystals, a fifth to a third of its rise over the first-order value came from that simplification.", "The lowest third of the modes, at 209 cm⁻¹ on average and with 90% of their kinetic energy on F, have a Grüneisen parameter of 1.66, and add 12.9 × 10⁻⁶/K to the mean coefficient. For the middle third (290 cm⁻¹, 66% on Li) those are 2.49 and 18.0, and for the highest (426 cm⁻¹, 74% on Li) 1.15 and 6.9. In our test, a finer set of wavevectors typically moved such a parameter by under 0.1, but by up to 0.4, and a frequency by up to 6%. No mode at these wavevectors has a negative Grüneisen parameter.", "Zero-point motion changes the static crystal's volume by +2.71%, and warming to 300 K by a further +1.93%, which makes 8.42 Å³ per atom. That takes the bulk modulus from the static crystal's 71.9 GPa to 61.2. The heat capacity at 300 K is 20.6 J/(K·mol of atoms) at constant volume, and 21.9 at constant pressure.", "The calculated modes' frequencies follow, in cm⁻¹ at the volume of 0 K, with each one's Grüneisen parameter under an even pressure in brackets. At q = (1/4, 1/4, 1/4), which stands for 25.0% of the zone: 2 × 133 (2.03), 247 (1.13), 2 × 277 (2.78), 608 (0.86). At q = (3/4, 1/4, 1/4), which stands for 75.0% of the zone: 218 (1.36), 253 (1.96), 294 (2.50), 317 (2.44), 339 (0.95), 489 (0.93). Here q is in the reciprocal axes of the conventional cell.", "In DFT the crystal is stable at the wavevectors that were calculated, near the volume that zero-point motion gives it, and hasn't been tested elsewhere. It is stable throughout the zone in the learned potentials PET-OMAD, PET-MAD and PET-OMat, on structures that the potentials relaxed and DFT didn't. Left out are defects, melting and other changes of phase, and any anharmonicity beyond the modes' shift with strain."], "on_the_method": {"caveats": ["The wavevectors were chosen by the learned potentials PET-OMAD and PET-MAD, which give 55.0 and 36.7 × 10⁻⁶/K for the mean coefficient, on structures that the potentials relaxed and DFT didn't. In our tests such a set typically missed a denser one's mean coefficient by 1%, and one time in ten by 4%.", "The full quasi-harmonic approximation, which lets the crystal soften as it swells and here, as a simplification, takes each frequency as a straight line in the strain, gives 46.6 × 10⁻⁶/K, which differs by over 15%, and so isn't counted as a result. In our test on alkali halides it was, in PBEsol, 30 to 60% above measurement, and in r²SCAN 10 to 25%, while the first-order value was within 10% in both.", "For the middle third (290 cm⁻¹, 66% on Li) those are 2.49 and 18.0, and for the highest (426 cm⁻¹, 74% on Li) 1.15 and 6.9. In our test, a finer set of wavevectors typically moved such a parameter by under 0.1, but by up to 0.4, and a frequency by up to 6%."]}}, "run_times": {"this_calculation": ["PBEsol single point, 14 runs: from 1 s (2 atoms, 8×8×8 k-mesh) to 13 s (8 atoms, 128 k-points) on 4 vCPUs (Intel Xeon), summing to 55 s.", "PBEsol relaxation (2 atoms, 8×8×8 k-mesh, 4 steps): 2 s on 4 vCPUs (Intel Xeon).", "The learned potential PET-OMAD, relaxation, and quasi-harmonic phonons in supercells (2-atom unit cell): 22 s on 4 vCPUs (AMD EPYC).", "The learned potential PET-MAD, relaxation, and quasi-harmonic phonons in supercells (2-atom unit cell): 26 s on 4 vCPUs (AMD EPYC).", "The learned potential PET-OMat, relaxation, and quasi-harmonic phonons in supercells (2-atom unit cell): 22 s on 4 vCPUs (AMD EPYC).", "Together these used 8.5 vCPU-minutes."]}}